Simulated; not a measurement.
{"formula": "Cr2Se3", "space_group": "R-3m", "property": "magnetocrystalline anisotropy and orbital moments", "method": {"name": "r²SCAN with spin–orbit coupling, in the projected form, by second variation", "program": "dft", "known_error": "On insulators with first-row d³ or high-spin d⁵ ions in our tests, it missed the measured anisotropy by up to 0.35 meV per magnetic atom. On eight of those in the DFT code, second variation missed by up to 0.13 meV, which was half of that crystal's measured value, and gave the wrong sign for one with a tiny anisotropy. r²SCAN has no unique form for spins that can tilt. On 60 random magnets with small cells, in the DFT code but with older PAW data and coarser k-meshes, the spin–orbit part in its multicollinear form, which we trust less, differed from the projected form's by a median of 21%, and had the other sign for 6. In the projected form, second variation came within 10% of self-consistent runs for 56 of the 58 of those that had both."}, "notes": ["These values belong to the calculated collinear order, which may well not be the real one, and another order would have others.", "The anisotropy is for 0 K, and includes the dipolar energy. We haven't tested the orbital moments against measurements.", "An element's sites are numbered as they come in the structure.", "The remaining notes are on the crystal's structure and ground state.", "r²SCAN+rVV10 can choose the wrong magnetic order, or give one to a crystal that really has none."], "caution": "Some of these results are doubtful; see the notes after them.", "structure": {"cell": {"a": 3.602, "c": 27.046}, "sites": [["Cr", "6c", 0, 0, 0.3938], ["Se", "3a", 0, 0, 0], ["Se", "6c", 0, 0, 0.2236]], "relaxed_in": "r²SCAN+rVV10", "starting_structure": "a calculated one from the Alexandria database"}, "values": {"anisotropy_constant_MJ_per_m3": -0.35, "anisotropy_energy_meV_per_magnetic_atom": -0.11, "easy_plane_at_right_angles_to": "c", "direction_is_clear_of_the_known_error": false, "field_that_turns_it_out_of_the_plane_T": 1.3, "spin_magnetisation_T": 0.69, "orbital_moments_μB": {"spins along c": {"Se2": 0.009}, "spins along a": {"Se2": 0.01}}}, "ground_state": {"method": "r²SCAN+rVV10", "program": "dft", "energy_above_hull_meV_per_atom": 65, "magnetic_order": "ferromagnetic", "kind_of_order_is_decided_in_this_method": false}, "notes_on_the_results": {"notes": ["Spin–orbit coupling is added to the collinear state by second variation. In r²SCAN the spin moments within atomic spheres are Cr 2.92, Se2 −0.16 μB. Without spin–orbit coupling, and on a rough k-mesh, the gap is about 0.2 eV.", "The spins come out lying in the plane at right angles to c. Along c they cost 0.109 meV per magnetic atom more, so K = −0.345 MJ/m³, to within about 0.001 from the k-points and their smearing. In our tests on insulators semilocal functionals have missed by as much as this K, so which direction is easiest is in some doubt.", "In meV per magnetic atom, the energy along a less that along c is made of −0.079 from spin–orbit coupling in second variation and −0.030 from the dipolar fields between the atoms (without a sample's shape). Half the change in each element's spin–orbit energy is Cr +0.038, Se −0.111. That splits what two elements cause together equally between them, and would add up to the first part if second order were exact.", "Orbital moments are means over a site's atoms, projected on orthogonalised (Löwdin) atomic orbitals, in second variation, and positive where parallel to the atom's spin.", "As a magnet it has no easy axis, and so no magnetic hardness.", "The dipolar part is summed over the spin density of the run without spin–orbit coupling. It leaves out each atom's field on itself, taking an atom to be all the points that lie nearest to it. With touching spheres as the atoms, it would be −0.028 meV per magnetic atom, in place of −0.030.", "In its projected form, r²SCAN sees the spin density only along the direction that is being tested, so a tilt of the spins away from that direction has no exchange field.", "The finest k-mesh has 3,456 points, with a smearing of 0.1 eV. The directions are compared by their free energies at that smearing. The PAW data and the cutoff, of 528 eV, are the defaults of the DFT code.", "The remaining notes are on the crystal's structure and ground state.", "The crystal lies 65 meV per atom above another structure of this formula, a measured one (COD 1527062) in space group R-3.", "The magnetic order is undecided, since the lowest states are too close to rank with confidence.", "The gap depends on the order: in r²SCAN+rVV10 and on the same k-points, another state, with opposed spins and no net moment, has a gap of 0.55 eV.", "Calculated moments can open a gap as narrow as this crystal's in one that is really a metal, as r²SCAN's do in TaSe₂, though a real gap may also be wider."]}, "run_times": {"this_property": ["r²SCAN single point (5 atoms, 432 k-points, spin-polarised): 14 s on 4 vCPUs (Intel Xeon).", "NumPy and SciPy, dipolar sum over the spin density: 3 s on 4 vCPUs (Intel Xeon).", "r²SCAN single point with force-theorem magnetic anisotropy, continued from the converged state (5 atoms, 432 k-points, 3,456-point k-mesh for the non-self-consistent bands, spin-polarised): 86 s on 4 vCPUs (Intel Xeon).", "Together these used 6.9 vCPU-minutes."]}}